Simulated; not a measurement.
{"material": "amorphous SiO₂/largely crystalline HfO₂ with an oxide layer of 75% Li and 25% V", "family": "dipole layers between amorphous silica and largely crystalline hafnia", "design": {"dopant": "V", "codopant": "Li", "share": 75}, "added_cations_1e14_per_cm2": {"Li": 5.44, "V": 1.81}, "method": "Learned potentials made this structure. NEP89 quenched the two films, and PET-MAD relaxed them, and then, with every mass set to 25 u, melted the middle of the stack at 5000 K, held it at 3200 K for 4.5 ps, cooled it to 1400 K in 9 ps and then to 100 K, and relaxed it. r²SCAN at 500 eV (PAW, Γ point, dipole correction) then relaxed it for up to 12 steps, towards 0.12 eV/Å. Atoms tagged 0 stayed where the potentials put them, and those tagged 2 moved as one body. The undoped stacks' and crystalline oxides' values were calculated beforehand in the DFT code, with the same PAW files. A threshold shift is the vacuum step of a blank, which is the same stack with a layer of HfO₂, less this stack's.", "check_against_measurements": "This method missed its check: for six elements, differences between mean shifts were 0.32 V off, where 0.25 was allowed and predicting no change gives 0.44. That supports a large change's direction, and not its size. The other quantities are unchecked. No measured shift was compared for Li. No measured shift was compared for V.", "limits": "There is no silicon channel, gate metal or fixed charge, and the layer was put at the interface by hand. The potentials have no explicit long-range electrostatics. PET-MAD's energies favour large dipoles more than r²SCAN's do, so it probably exaggerates differences between layers. The slab's free faces can set its gap. The melt's height is fixed by an assumed volume for each oxide, which the added thickness mostly repeats.", "note": "This is one small glass. Its step scatters from glass to glass by 0.6 to 1.2 V, depending on the layer, so only the mean of many is a prediction. A state's shares are as the DFT code divides it among the atoms, and another division would give other shares.", "zero_of_the_shifts": "The blank only adds HfO₂ to HfO₂, which should shift nothing, yet its vacuum step lies 0.26 ± 0.05 V from that of the stack with no layer, for an unknown cause. So the zero of these shifts is unsure by about that much, and those from the blank were mostly more negative than the measured ones.", "threshold_shift_of_all_cells_V": {"mean": -0.813, "standard_error": 0.087, "cells": 126, "mean_from_the_stack_with_no_layer": -0.547}, "r2SCAN": {"vacuum_step_hafnia_less_silica_eV": -0.581, "slab_gap_eV": 2.355, "highest_filled_state_shares": {"O": 0.92, "Si": 0.05, "Hf": 0.0, "Li": 0.02, "V": 0.0}, "lowest_empty_state_shares": {"O": 0.3, "Si": 0.01, "Hf": 0.03, "Li": 0.0, "V": 0.66}, "threshold_shift_V": -0.709, "largest_force_left_eV_per_angstrom": 0.115, "dopants": {"Li": {"effective_coordination_number": 2.8, "oxygen_bond_angstrom": 1.909, "share_of_its_oxygens_on_Si": 0.79, "share_of_its_oxygens_on_Hf": 0.21}, "V": {"effective_coordination_number": 3.66, "oxygen_bond_angstrom": 1.696, "share_of_its_oxygens_on_Si": 0.38, "share_of_its_oxygens_on_Hf": 0.5}}, "Si_O_Si_bridges": 43, "oxygens_on_one_Si": 10, "O_O_bonds": 0}, "structure_from_the_learned_potentials": {"cell_angstrom": [10.5, 10.5, 28.0], "elements": "O O O Si O Si Si Si Si O O O Si O O Si O O Si O Si O O Si O Si O Si O Si O O O O O Si O O Si O Si O O O O O O Si O O O O O O O Si O Si Si Si Si O Si O O O O O Si O O O O Hf O Hf Hf O O O O O O O O O Hf Hf O O O Hf O Hf O O O O Hf O Hf O O O Hf O Hf Hf O O O O Hf Hf Hf O Hf Hf O Hf O O O Hf Hf Hf O O O Hf O Hf O O O O O O O O Hf O O O O O O O O Li O O V Li O V Li Li Li Li", "tags": "1010011110010111110000110000100011111101010100100001000111101011010101002212212212222111212111222221221121112122122111121111221212211121211112221111111111111111", "positions_angstrom": [[4.301, 6.904, 12.201], [8.64, 5.703, 7.611], [2.315, 9.831, 9.219], [5.654, 4.928, 6.802], [6.681, 10.021, 8.911], [6.186, 1.072, 9.21], [1.023, 4.311, 12.082], [2.998, 6.415, 11.393], [1.736, 4.899, 9.326], [6.353, 4.644, 8.248], [8.553, 8.902, 7.493], [1.414, 2.744, 12.302], [1.719, 0.686, 8.592], [5.163, 1.619, 12.723], [8.358, 6.263, 12.989], [9.296, 10.188, 11.693], [4.884, 0.956, 10.187], [0.294, 0.272, 11.898], [2.967, 1.622, 6.023], [2.766, 3.223, 5.712], [8.082, 9.222, 8.991], [2.188, 3.916, 8.081], [7.646, 7.847, 9.714], [1.44, 1.334, 11.486], [8.873, 7.211, 5.464], [7.969, 4.474, 8.458], [9.904, 9.843, 5.452], [2.728, 4.519, 6.666], [10.308, 4.64, 13.068], [0.227, 0.651, 5.993], [0.451, 7.987, 6.834], [4.494, 1.259, 5.53], [8.011, 3.475, 12.86], [9.085, 10.076, 10.034], [8.306, 4.615, 9.984], [3.079, 8.383, 9.387], [1.245, 1.598, 9.861], [6.558, 8.023, 12.76], [8.563, 2.838, 6.07], [2.852, 0.693, 11.832], [8.208, 5.837, 6.041], [7.331, 1.937, 9.861], [2.876, 1.287, 7.617], [3.113, 5.392, 10.078], [8.455, 3.114, 7.684], [5.592, 3.574, 5.936], [2.104, 5.484, 12.405], [9.53, 8.482, 6.28], [0.432, 0.506, 7.609], [6.58, 5.996, 5.993], [1.726, 0.815, 5.331], [2.303, 7.724, 10.708], [4.114, 5.325, 6.927], [0.811, 6.047, 8.62], [7.326, 1.817, 5.655], [8.025, 7.846, 13.414], [4.817, 9.541, 11.98], [4.444, 0.58, 11.701], [4.944, 8.212, 12.995], [1.43, 6.865, 7.368], [8.372, 1.981, 13.511], [1.761, 5.754, 6.217], [8.774, 4.805, 13.584], [0.738, 4.338, 10.471], [8.563, 4.352, 5.385], [4.474, 8.496, 14.444], [5.712, 1.647, 7.769], [4.638, 8.224, 9.534], [5.797, 2.002, 6.198], [9.018, 8.782, 12.445], [2.737, 7.598, 7.998], [9.898, 2.016, 5.689], [8.236, 2.971, 20.855], [9.71, 9.97, 22.24], [7.306, 1.6, 14.685], [9.711, 2.97, 22.24], [1.872, 8.22, 21.137], [6.884, 8.235, 18.906], [0.505, 4.718, 22.608], [2.985, 6.47, 20.852], [8.548, 4.597, 15.146], [5.706, 6.472, 20.658], [8.564, 1.221, 22.669], [3.313, 4.72, 22.666], [8.234, 6.473, 20.856], [4.32, 4.742, 18.809], [5.384, 2.997, 18.523], [2.863, 8.151, 17.494], [0.505, 8.221, 22.611], [6.759, 10.026, 16.942], [5.705, 9.97, 20.659], [5.506, 9.882, 18.573], [1.543, 6.552, 17.102], [0.113, 6.485, 18.487], [0.459, 2.969, 20.652], [5.753, 1.22, 22.615], [2.987, 2.97, 20.852], [8.565, 8.222, 22.669], [4.459, 2.969, 22.242], [4.309, 8.164, 18.936], [7.122, 1.221, 21.144], [3.312, 1.221, 22.665], [4.508, 1.138, 15.431], [4.124, 9.731, 17.031], [7.124, 4.721, 21.142], [9.868, 2.115, 14.11], [5.489, 6.465, 18.539], [0.182, 9.974, 18.479], [0.456, 9.969, 20.653], [6.837, 4.778, 18.97], [0.457, 6.471, 20.653], [8.566, 4.723, 22.668], [8.146, 8.252, 17.047], [7.12, 8.222, 21.145], [1.874, 4.719, 21.137], [1.609, 1.388, 18.739], [2.843, 4.853, 17.336], [3.054, 0.986, 17.102], [6.771, 6.494, 16.962], [4.456, 9.97, 22.243], [1.572, 8.203, 19.064], [4.391, 1.16, 18.669], [1.569, 4.598, 18.924], [7.999, 4.896, 17.099], [1.873, 1.221, 21.136], [9.71, 6.471, 22.24], [9.288, 10.055, 16.948], [5.754, 4.72, 22.613], [1.244, 4.029, 16.01], [4.457, 6.469, 22.242], [5.708, 2.969, 20.658], [8.026, 1.144, 17.347], [9.272, 6.528, 16.965], [6.929, 2.967, 17.136], [3.312, 8.22, 22.664], [4.029, 6.472, 17.017], [0.504, 1.221, 22.608], [6.863, 1.141, 19.01], [1.657, 9.835, 17.11], [9.485, 1.241, 18.876], [0.149, 2.908, 18.643], [2.984, 9.971, 20.853], [8.233, 9.971, 20.856], [5.752, 8.22, 22.618], [5.244, 3.607, 14.643], [9.521, 4.593, 18.502], [3.673, 3.01, 17.136], [1.573, 1.506, 15.635], [9.74, 2.459, 16.749], [8.537, 6.404, 10.553], [9.58, 8.264, 18.665], [8.128, 8.188, 14.964], [0.412, 2.653, 15.463], [7.435, 3.352, 11.012], [8.336, 0.852, 12.34], [5.504, 2.058, 14.423], [9.054, 1.799, 9.254], [5.246, 9.71, 15.522], [6.002, 8.797, 10.59], [5.978, 7.105, 9.017]]}, "structure_after_r2SCAN": {"cell_angstrom": [10.5, 10.5, 28.0], "elements": "O O O Si O Si Si Si Si O O O Si O O Si O O Si O Si O O Si O Si O Si O Si O O O O O Si O O Si O Si O O O O O O Si O O O O O O O Si O Si Si Si Si O Si O O O O O Si O O O O Hf O Hf Hf O O O O O O O O O Hf Hf O O O Hf O Hf O O O O Hf O Hf O O O Hf O Hf Hf O O O O Hf Hf Hf O Hf Hf O Hf O O O Hf Hf Hf O O O Hf O Hf O O O O O O O O Hf O O O O O O O O Li O O V Li O V Li Li Li Li", "tags": "1010011110010111110000110000100011111101010100100001000111101011010101002212212212222111212111222221221121112122122111121111221212211121211112221111111111111111", "positions_angstrom": [[4.354, 6.839, 12.109], [8.64, 5.703, 7.611], [2.286, 9.82, 9.218], [5.654, 4.928, 6.802], [6.681, 10.021, 8.911], [6.158, 1.058, 9.204], [1.06, 4.269, 12.047], [3.013, 6.384, 11.359], [1.734, 4.892, 9.311], [6.353, 4.644, 8.248], [8.553, 8.902, 7.493], [1.485, 2.712, 12.29], [1.719, 0.686, 8.592], [5.194, 1.617, 12.607], [8.34, 6.145, 12.787], [9.342, 10.1, 11.62], [4.831, 0.891, 10.132], [0.313, 0.229, 11.861], [2.967, 1.622, 6.023], [2.766, 3.223, 5.712], [8.082, 9.222, 8.991], [2.188, 3.916, 8.081], [7.627, 7.853, 9.708], [1.467, 1.295, 11.478], [8.873, 7.211, 5.464], [7.969, 4.474, 8.458], [9.904, 9.843, 5.452], [2.728, 4.519, 6.666], [10.313, 4.566, 12.994], [0.227, 0.651, 5.993], [0.451, 7.987, 6.834], [4.494, 1.259, 5.53], [8.01, 3.365, 12.681], [9.133, 10.057, 9.969], [8.296, 4.6, 9.984], [3.071, 8.388, 9.38], [1.276, 1.6, 9.865], [6.601, 7.97, 12.625], [8.563, 2.838, 6.07], [2.858, 0.618, 11.838], [8.208, 5.837, 6.041], [7.281, 1.931, 9.876], [2.876, 1.287, 7.617], [3.119, 5.376, 10.045], [8.455, 3.114, 7.684], [5.592, 3.574, 5.936], [2.126, 5.451, 12.377], [9.53, 8.482, 6.28], [0.432, 0.506, 7.609], [6.58, 5.996, 5.993], [1.726, 0.815, 5.331], [2.314, 7.705, 10.703], [4.114, 5.325, 6.927], [0.811, 6.047, 8.62], [7.326, 1.817, 5.655], [8.07, 7.731, 13.252], [4.849, 9.509, 11.979], [4.445, 0.53, 11.66], [4.992, 8.13, 12.924], [1.43, 6.865, 7.368], [8.368, 1.879, 13.346], [1.761, 5.754, 6.217], [8.757, 4.694, 13.415], [0.754, 4.295, 10.447], [8.563, 4.352, 5.385], [4.517, 8.325, 14.384], [5.712, 1.647, 7.769], [4.634, 8.26, 9.516], [5.797, 2.002, 6.198], [9.094, 8.658, 12.31], [2.737, 7.598, 7.998], [9.898, 2.016, 5.689], [8.236, 2.777, 20.618], [9.71, 9.776, 22.002], [7.324, 1.514, 14.538], [9.711, 2.776, 22.002], [1.872, 8.026, 20.899], [6.889, 8.055, 18.683], [0.505, 4.524, 22.37], [2.985, 6.276, 20.615], [8.488, 4.461, 14.955], [5.706, 6.278, 20.421], [8.564, 1.027, 22.431], [3.313, 4.526, 22.429], [8.234, 6.279, 20.619], [4.317, 4.568, 18.581], [5.373, 2.816, 18.303], [2.881, 7.973, 17.232], [0.505, 8.027, 22.373], [6.77, 9.851, 16.711], [5.705, 9.776, 20.421], [5.511, 9.708, 18.342], [1.552, 6.369, 16.858], [0.143, 6.292, 18.256], [0.459, 2.775, 20.414], [5.754, 1.026, 22.378], [2.988, 2.776, 20.614], [8.565, 8.028, 22.431], [4.459, 2.775, 22.005], [4.311, 7.984, 18.69], [7.123, 1.028, 20.906], [3.312, 1.027, 22.428], [4.555, 1.02, 15.263], [4.128, 9.577, 16.812], [7.124, 4.527, 20.905], [9.879, 2.005, 13.88], [5.482, 6.29, 18.304], [0.195, 9.793, 18.248], [0.456, 9.775, 20.416], [6.829, 4.592, 18.741], [0.457, 6.277, 20.416], [8.566, 4.529, 22.43], [8.169, 8.067, 16.872], [7.121, 8.028, 20.908], [1.874, 4.525, 20.899], [1.613, 1.19, 18.522], [2.86, 4.678, 17.101], [3.048, 0.806, 16.907], [6.781, 6.317, 16.748], [4.456, 9.776, 22.006], [1.586, 8.007, 18.816], [4.391, 0.98, 18.462], [1.574, 4.418, 18.684], [7.992, 4.72, 16.916], [1.873, 1.027, 20.898], [9.71, 6.277, 22.002], [9.298, 9.875, 16.74], [5.754, 4.526, 22.375], [1.258, 3.855, 15.781], [4.457, 6.275, 22.005], [5.709, 2.776, 20.42], [8.033, 0.963, 17.123], [9.28, 6.337, 16.766], [6.918, 2.781, 16.921], [3.312, 8.026, 22.427], [4.048, 6.286, 16.772], [0.505, 1.027, 22.37], [6.867, 0.947, 18.775], [1.655, 9.653, 16.875], [9.49, 1.068, 18.65], [0.159, 2.718, 18.416], [2.984, 9.777, 20.615], [8.233, 9.777, 20.618], [5.753, 8.026, 22.38], [5.215, 3.548, 14.55], [9.528, 4.388, 18.279], [3.656, 2.824, 16.936], [1.604, 1.316, 15.388], [9.769, 2.262, 16.507], [8.462, 6.387, 10.586], [9.598, 8.076, 18.448], [8.192, 8.025, 14.797], [0.446, 2.471, 15.238], [7.256, 3.398, 10.943], [8.306, 0.699, 12.234], [5.526, 2.008, 14.315], [9.015, 1.828, 9.305], [5.303, 9.618, 15.362], [6.024, 8.814, 10.561], [5.965, 7.144, 8.973]]}, "run_times": ["melt and quench of 2 cells with the learned potential PET-MAD, 64 runs (160 atoms): 2,052 to 5,844 s each on 4 vCPUs (AMD EPYC, Intel Xeon).", "r²SCAN relaxation, 127 runs (160 atoms): 99 to 671 s each on 16 vCPUs (AMD EPYC, Intel Xeon).", "HSE06 single point, 4 runs (160 atoms): 463 to 882 s each on 16 vCPUs (AMD EPYC, Intel Xeon)."]}